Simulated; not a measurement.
{"capacitor": "A film of wurtzite AlN (0001), 8 cation planes thick, at the polar bulk's lattice, between IrO₂-ended SrIrO₃(001) electrodes", "model": "It's a periodic stack at 0 K, which starts as one domain with abrupt, coherent interfaces, though the search may move their outermost anions. One slab of the electrode joins the film's top to the next image's bottom, which shorts the capacitor. The cell's area is 74.9 Å², each plane has 9 of the film's cations, and the electrodes are strained onto it. Unless a change is named, the film starts stoichiometric, in whole bilayers. Polarisation is counted from the flat, layered form's, so it points to the metal-polar face.", "method": "Plane-wave PAW DFT in VASP 6.6.1 at 520 eV, with 3 irreducible k-points, Gaussian smearing of 0.15 eV and no spin. For each face the learned potential PET-MAD proposed structures, from a basin-hopping search of the registry and the outermost atoms' places, at one orientation of the electrode. Where it found several low ones, they were ranked by three DFT steps each, in a film of 6 cation planes whose middle was held as in the bulk. The whole stack's atoms and its third cell vector were then relaxed in r²SCAN+rVV10, with PET-MAD proposing the steps. Every other method is a single point on that structure. A barrier is the distance from the Fermi level to the film's band edge, extrapolated to its outermost cations along the straight line of the electrostatic potential at its middle's atoms, whose slope is the field. In a polar (001) fluorite that line is fitted with a tail from each face, which falls to 31% a plane, so its field is the one that the middle would have without the faces' distortions. r²SCAN+rVV10's edges are those of a crystal that repeats the film's middle, on a Γ-centred mesh and without spin–orbit coupling. Each other method's edges are those, moved by its difference from r²SCAN+rVV10 in the bulk. r²SCAN+rVV10, PBEsol, LDA and RPBE, whose gaps are too small, are each self-consistent in the whole stack, as is TASK, whose gap is wider. The values with HSE06's edges keep r²SCAN+rVV10's potential and Fermi level in the stack. The polarisation is the Berry phase of the crystal that repeats the middle, and the displacement field adds the electrons' response to the film's field, by PBEsol's optical permittivity. A layer's offset is null where it lacks a fifth or more of the bulk's anions. A contact is a pair within 1.2 times the sum of its covalent radii, and isn't a bond where anions lie between two metals.", "known_errors": "These ideal interfaces miss our marks against measured ones, which are rough, oxidised and full of defects. Our 52 barriers with HSE06's edges are a mean of 0.6 eV (28%) off, counting three that we couldn't calculate as wholly wrong, and their changes between electrodes 0.47 eV (94%), with 71% of signs right. In GaN the Fermi level always came out too near the valence band, by up to 1.2 eV. In our own tests, HSE06 in the whole stack differed from its edges alone by a mean of 0.15 eV, and by up to 0.7 (25%). An electrode twice as thick moved two stacks' barriers by up to 0.07 eV (3%), and Quantum ESPRESSO matched VASP's PBEsol barriers to a mean of 0.01 eV (under 1%). The barriers' changes on switching also miss our mark. Eight are a mean of 0.7 eV (130%) from measured ones, which is worse than guessing no change. SrRuO₃'s screening length on BaTiO₃ is 2.1 and 3.4 times two measured ones. An electrode twice as thick moved two stacks' changes by 0.05 eV (14 and 10%). Faces of nearly the same energy can have very different barriers, and the search can miss a lower one. Between HfO₂, Hf₀.₅Zr₀.₅O₂ and ZrO₂ on one electrode, beyond the usual shift between those films, 30% of the barriers differed by over 0.25 eV (14% of their mean), and the worst by 2.5 eV, which can reverse the change on switching. So such a difference may come from the face that was found, and not from the film or electrode.", "numerical_checks": "The relaxation took 6 DFT points, and left a largest force of 0.022 eV/Å. A single point with spin ended with moments of up to 0.89 µB, on Ir, and an energy 0.675 eV a cell lower. A finer k-mesh moves PBEsol's barriers by up to 0.009 eV (0.2% of its gap), and the voltage across the film from -0.451 to -0.451 V (by 0%). Spin moves r²SCAN+rVV10's barriers by up to 0.058 eV (1.2% of its gap), and the voltage across the film from -0.490 to -0.425 V (by 13%).", "doubts": ["Some of these results are doubtful; see the notes after them."], "the_film's_bulk": {"lattice": "stress-free", "atoms_in_its_cell": 4, "that_cell's_r²SCAN+rVV10_edges_A": [3.101, 3.101, 4.968], "angles_deg": [90.0, 90.0, 120.0], "gaps_eV": {"r²SCAN+rVV10": 4.93, "PBEsol": 4.22, "LDA": 4.32, "RPBE": 4.34, "TASK": 6.01, "HSE06": 5.67}, "the_polar_phase's_r²SCAN+rVV10_polarisation_across_the_film_uC_per_cm2": 135.2, "its_PBEsol_optical_permittivity": 4.7}, "the_electrodes": {"crystal": "cubic perovskite SrIrO₃", "face": "IrO₂-ended SrIrO₃(001)", "r²SCAN+rVV10_bulk_a_b_c_A": [3.96, 3.96, 3.96], "principal_strains_to_fit_the_film_percent": [-0.3, -4.1], "atomic_planes": 7, "atoms_in_its_first_plane": {"O": 10, "Ir": 5}}, "on_switching": {"about": "The downward state is the upward one inverted. Each polarity has its own lowest interfaces, so these include any change in their bonding or registry, which a real electrode may not follow. The effective screening length is ε₀ times the barrier's change over the displacement field's, and is negative where that bonding outweighs the imperfect screening.", "either_electrode": {"electron_barrier_with_the_polarisation_pointing_away_less_towards_it_eV": {"r²SCAN+rVV10": 0.49, "PBEsol": 0.45, "LDA": 0.46, "RPBE": 0.46, "TASK": 0.54, "the_methods_agree_in_sign": "yes", "PBEsol_on_a_finer_k-mesh": 0.45, "r²SCAN+rVV10_with_spin": 0.42}, "r²SCAN+rVV10_effective_screening_length_A": 0.016}}, "polarised_upwards": {"outcome": "It stays polar, with 99% of the bulk's polarisation across its middle.", "between_the_outermost_cation_planes_A": 17.44, "barriers_at_the_bottom_and_top_eV": {"HSE06's edges on r²SCAN+rVV10's line-up": {"for_electrons": [3.52, 3.03], "for_holes": [2.13, 2.62]}, "r²SCAN+rVV10": {"for_electrons": [3.43, 2.94], "for_holes": [1.49, 1.98]}, "PBEsol": {"for_electrons": [2.85, 2.4], "for_holes": [1.35, 1.81]}, "LDA": {"for_electrons": [2.96, 2.5], "for_holes": [1.34, 1.81]}, "RPBE": {"for_electrons": [2.94, 2.48], "for_holes": [1.38, 1.84]}, "TASK": {"for_electrons": [4.35, 3.81], "for_holes": [1.64, 2.19]}, "PBEsol_on_a_finer_k-mesh": {"for_electrons": [2.84, 2.39], "for_holes": [1.36, 1.81]}, "r²SCAN+rVV10_with_spin": {"for_electrons": [3.42, 2.99], "for_holes": [1.49, 1.92]}}, "upward_field_in_the_film_MV_per_cm": {"r²SCAN+rVV10": -2.8, "PBEsol": -2.6, "LDA": -2.7, "RPBE": -2.6, "TASK": -3.1}, "r²SCAN+rVV10_in_the_middle": {"upward_polarisation_of_its_structure_at_no_field_uC_per_cm2": 133.7, "upward_displacement_field_uC_per_cm2": 132.6, "strain_across_the_film_percent": -0.1}, "r²SCAN+rVV10_cation_planes_from_the_bottom": {"height_A": [0.0, 2.51, 4.99, 7.47, 9.95, 12.43, 14.91, 17.44], "cations'_offset_above_their_layer's_anions_A": [1.23, 0.58, 0.58, 0.58, 0.58, 0.58, 0.58, 0.25], "that_offset_in_the_bulk_A": [0.59, 0.59, 0.59, 0.59, 0.59, 0.59, 0.59, 0.59], "states_at_the_Fermi_level_per_eV_and_cation": [0.003, 0.00034, 3.9e-05, 5.3e-06, 6.4e-06, 6.2e-05, 0.00049, 0.0027], "cations'_mean_Bader_charge_e": [2.42, 2.39, 2.39, 2.4, 2.4, 2.39, 2.4, 2.38]}, "r²SCAN+rVV10_interfaces": {"bottom": {"outermost_cations_to_the_electrode's_first_plane_A": 2.72, "that_plane's_buckling_A": 1.09, "outermost_non-metals'_heights_beyond_those_cations_A": {"N": [0.4, 0.42, 0.55, 0.58, 0.59, 0.61, 2.48, 2.59, 2.9]}, "this_face_has_reacted": "The electrode took 3 of the film's N in each cell, against 9 of its cations in a plane.", "anions_that_changed_places": "In each cell, 3 of the electrode's O changed places with the film's N. The distance to the electrode, its buckling and its charge count each where it now lies, and the other values where it came from.", "Bader_charge_of_the_electrode's_nearer_half_e_per_nm2": 0.03, "outermost_non-metals'_mean_Bader_charges_e": {"N": -1.59}, "search": "PET-MAD relaxed 192 structures, and DFT tried 2. In J/m² over the chosen one they had 0.00, 0.26 in r²SCAN+rVV10, roughly, and 0.00, 0.20 on PET-MAD."}, "top": {"outermost_cations_to_the_electrode's_first_plane_A": 2.32, "that_plane's_buckling_A": 1.31, "outermost_non-metals'_heights_beyond_those_cations_A": {"N": [-0.74, -0.67, -0.64, -0.63, -0.6, -0.6, -0.57, -0.51, 2.73]}, "this_face_has_reacted": "The electrode took 1 of the film's N in each cell, against 9 of its cations in a plane.", "anions_that_changed_places": "In each cell, 1 of the electrode's O changed places with the film's N. The distance to the electrode, its buckling and its charge count each where it now lies, and the other values where it came from.", "Bader_charge_of_the_electrode's_nearer_half_e_per_nm2": -7.52, "outermost_non-metals'_mean_Bader_charges_e": {"N": -2.2}, "search": "PET-MAD relaxed 192 structures, and DFT tried 3. In J/m² over the chosen one they had 0.00, 0.21, 0.20 in r²SCAN+rVV10, roughly, and 0.00, 0.13, 0.20 on PET-MAD."}}, "r²SCAN+rVV10_structure": {"formula": "N72Al72O55Ir20Sr15", "cell_A": [[0.0, 5.371, 0.0], [-13.953, 2.685, 0.0], [5.309, -1.46, 35.08]], "only_these_atoms_are_printed": "those from 0.7 Å inside the outermost cations' planes to 3.7 Å outside"}}, "notes_on_the_results": {"doubts": ["In this stack, the bottom electrode's planes 1 and 3, counted from the film, rearranged, with atoms up to 1.3 Å (rms) from its crystal's sites.", "In this stack, the top electrode's planes 1 and 3, counted from the film, rearranged, with atoms up to 1.2 Å (rms) from its crystal's sites.", "In this stack, the bottom face reacted in the search and isn't abrupt, as the electrode took 3 of the film's N in each cell, against 9 of its cations in a plane.", "In this stack, the top face reacted in the search and isn't abrupt, as the electrode took 1 of the film's N in each cell, against 9 of its cations in a plane."]}, "run_times": ["r²SCAN+rVV10 relaxation of the film's bulk crystal in VASP (4 atoms): 126 s on 32 vCPUs (AMD EPYC).", "r²SCAN+rVV10, PBEsol, LDA, RPBE, TASK band edges of the film's bulk crystal in VASP (4 atoms): 22 s on 32 vCPUs (AMD EPYC).", "HSE06 band edges of the film's bulk crystal in VASP (4 atoms): 49 s on 32 vCPUs (AMD EPYC).", "r²SCAN+rVV10 Berry phases and PBEsol optical permittivity of the film's bulk crystal in VASP (4 atoms): 206 s on 32 vCPUs (Intel Xeon).", "r²SCAN+rVV10 relaxation of an electrode's bulk crystal in VASP (5 atoms): 329 s on 16 vCPUs (AMD EPYC).", "search for an interface's structure with the learned potential PET-MAD, 2 runs (162 atoms): 1,298 to 1,348 s each on 32 vCPUs (AMD EPYC).", "first relaxation of a capacitor with the learned potential PET-MAD, 5 runs (198 to 234 atoms): 30 to 46 s each on 8 vCPUs (AMD EPYC).", "r²SCAN+rVV10 relaxation of a capacitor in VASP, with steps from PET-MAD, 5 runs (198 to 234 atoms): 2,428 to 6,368 s each on 32 vCPUs (AMD EPYC, Intel Xeon).", "r²SCAN+rVV10 single point of a capacitor in VASP, with Bader charges by critic2 (234 atoms): 1,939 s on 32 vCPUs (AMD EPYC).", "PBEsol, LDA, RPBE single points of a capacitor in VASP (234 atoms): 2,213 s on 32 vCPUs (AMD EPYC).", "PBEsol single point of a capacitor in VASP (234 atoms): 1,932 s on 32 vCPUs (AMD EPYC).", "r²SCAN+rVV10 single point of a capacitor with spin in VASP (234 atoms): 5,437 s on 32 vCPUs (AMD EPYC).", "TASK single point of a capacitor in VASP (234 atoms): 2,038 s on 32 vCPUs (Intel Xeon).", "r²SCAN+rVV10 band edges and Berry phase of a crystal that repeats the film's middle in VASP (4 atoms): 54 s on 32 vCPUs (AMD EPYC)."]}